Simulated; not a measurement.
{"formula": "MnGa2I2Br6", "space_group": "C2/m", "property": "relaxed structure and formation energy", "method": {"name": "r²SCAN+U+rVV10 (U = 1.7 eV on Mn)", "program": "dft", "known_error": "On oxides and halides with a U in our tests, it missed measured formation enthalpies by 0.03 eV per atom and volumes by 2% on average. Its competing phases and elements may have used any of our builds. Put on one zero, their energies agreed within 0.13 meV per atom in nine of ten, but about one magnetic run in fifty ended in another state."}, "notes": ["The values with spin–orbit coupling rest on a further run, with no atom moved and the spins started along c. All the others leave it out.", "The hull is built from a list of measured and predicted phases of these elements, in the same method. Most of those were relaxed by a learned potential and then loosely by DFT, which in a few left the potential's cell as it was.", "The energies of the metals with a U, and of O₂, F₂ and Cl₂, each have a shift that is fitted to measured formation enthalpies.", "A label such as Br1 counts that element's sites, in the structure's order.", "Our list of phases has no other structure of this formula, so none was compared.", "Its gap is called direct or indirect in the zone of the magnetic cell, which is twice as large as the crystal's primitive cell and folds its bands.", "In our tests on five chlorides and bromides, the gap in r²SCAN with a U was up to 1.5 eV too narrow.", "With spin–orbit coupling a gap in r²SCAN+U+rVV10 is usually too narrow, so it needn't be nearer the real one than the gap without.", "r²SCAN+U+rVV10 can choose the wrong magnetic order, or give one to a crystal that really has none."], "caution": "Some of these results are doubtful; see the notes after them.", "structure": {"cell": {"a": 13.739, "b": 8.178, "c": 6.585, "beta": 90.9}, "sites": [["Mn", "2a", 0, 0, 0], ["Ga", "4i", 0.1732, 0, 0.6222], ["I", "4i", 0.1833, 0, 0.2381], ["Br", "4i", 0.3305, 0, 0.746], ["Br", "8j", 0.0801, 0.2223, 0.7526]], "relaxed_in": "r²SCAN+U+rVV10 (U = 1.7 eV on Mn)", "before_relaxation": {"source": "a calculated one from the Open Quantum Materials Database", "space_group": "C2/m", "cell": {"a": 12.734, "b": 10.403, "c": 6.753, "beta": 93.13}, "sites": [["Mn", "2a", 0, 0, 0], ["Ga", "4i", 0.1951, 0, 0.6494], ["I", "4i", 0.1939, 0, 0.2686], ["Br", "4i", 0.3688, 0, 0.7706], ["Br", "8j", 0.0949, 0.1754, 0.7807]]}}, "values": {"formation_energy_eV_per_atom": -0.903, "energy_above_hull_meV_per_atom": 15, "band_gap_eV": 2.95, "gap_is_direct": true, "least_direct_gap_eV": 2.95, "density_g_per_cm3": 4.16, "volume_Å3_per_atom": 33.63, "magnetic_order": "antiferromagnetic", "kind_of_order_is_decided_in_this_method": true, "net_moment_μB_per_formula_unit": 0.0, "formation_energy_with_spin_orbit_eV_per_atom": -0.897, "band_gap_with_spin_orbit_eV": 2.81, "dimensions_of_bonding": 1, "is_polar": false, "nearest_neighbours_Å": {"Ga–Br": 2.3, "Ga–I": 2.54, "Mn–Br": 2.69}, "neighbours": {"Mn": "4 Br at 2.69 Å and 2 I at 2.95 Å [MnBr₄I₂ octahedron, angles 85 to 95°]", "Ga": "3 Br (1 at 2.30 and 2 at 2.39 Å) and 1 I at 2.54 Å [GaBr₃I tetrahedron, angles 99 to 113°]", "I": "1 Ga at 2.54 Å and 1 Mn at 2.95 Å (Ga–I–Mn 118°)", "Br1": "1 Ga at 2.30 Å", "Br2": "1 Ga at 2.39 Å and 1 Mn at 2.69 Å (Ga–Br–Mn 86°)"}, "shortest_distances_of_other_pairs_Å": {"Mn–Ga": 3.47}, "lowest_mixture_of_other_formulas": [{"formula": "MnGa2Br8", "space_group": "C2/m", "share_of_atoms": 0.667, "formation_energy_eV_per_atom": -1.009, "structure_is_from": "OQMD"}, {"formula": "GaI3", "space_group": "P2_1/c", "share_of_atoms": 0.242, "formation_energy_eV_per_atom": -0.543, "structure_is_from": "the Materials Project"}, {"formula": "MnBr2", "space_group": "P-3m1", "share_of_atoms": 0.091, "formation_energy_eV_per_atom": -1.259, "structure_is_from": "the Materials Project"}], "energy_above_that_mixture_meV_per_atom": 15}, "notes_on_the_results": {"notes": ["DFT reaches this structure both by itself and after a learned potential has taken the relaxation's first steps. No distortion of lower symmetry was looked for, except any that an order of spins or orbitals brings, so the crystal may be unstable against one.", "The lowest orders that were compared lie within 1 meV per magnetic atom of each other, so in this method the crystal would order only below about 10 K, if at all, unless other pairs of spins couple more strongly.", "The crystal's relaxation moved far from the starting structure.", "Through its 2 I and 4 Br, Mn shares edges with 2 Ga, and corners with 2 Ga. Through its 1 I and 3 Br, Ga shares an edge with 1 Mn, and a corner with 1 Mn.", "The strongest bonds, judged by their lengths, form chains, and the shortest contact between those is I–Br at 3.97 Å.", "The formation energy is relative to Mn's fitted energy, α-Ga, solid I₂ and solid Br₂.", "Occupations of the d shells' natural orbitals, out of 1 for each spin, with U = 1.7 eV on Mn: Mn, majority 1.00 × 5 and minority 0.11, 0.10, 0.02 × 3."]}, "run_times": {"relaxation_and_ground_state": ["The learned potential PET-OMat, first guess at the structure, which DFT may not use (11 atoms): 9 s on 4 vCPUs (AMD EPYC).", "r²SCAN+U+rVV10 single point, 5 runs (11 atoms, spin-polarised): from 24 s (30 k-points, light settings) to 38 s (24 k-points) on 4 vCPUs (Intel Xeon), summing to 2.5 min.", "r²SCAN+U+rVV10 single point, 10 runs (spin-polarised, light settings): from 5 s to 20 s (both of those: 22 atoms, 18 k-points) on 16 vCPUs, summing to 1.8 min.", "r²SCAN+U+rVV10 relaxation, 7 runs (spin-polarised): from 10 s (11 atoms, 18 k-points, 2 steps) to 52 s (11 atoms, 144 k-points, 2 steps) on 16 vCPUs, summing to 3.0 min.", "r²SCAN+U+rVV10 single point with band energies, 3 runs (22 atoms, spin-polarised): from 18 s (72 k-points, bands at 5 k-points) to 42 s (72 k-points, bands at 58 k-points) on 16 vCPUs, summing to 81 s.", "r²SCAN+U+rVV10+SOC single point with band energies, 2 runs (22 atoms, 12 k-points): 51 s (bands at 9 k-points) and 63 s (with a search for the band edges over many further k-points) on 16 vCPUs (Intel Xeon).", "Together these used 2.3 vCPU-hours."]}}